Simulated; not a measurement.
{"formula": "Sr8MgCu2", "space_group": "C2/m", "property": "Bader charges", "method": {"name": "r²SCAN, with Bader's analysis of the density", "program": "our DFT code", "known_error": "In our tests on over 100 crystals, our DFT code's and VASP's mean charges of an element differed by 0.01 e in the median, and by about 0.3 e at most, in perchlorates, where our DFT code's match a calculation with all the electrons."}, "notes": ["Sites are numbered by element in the order of the structure's list, and are given only where an element's atoms differ by 0.05 e or more.", "A Bader charge is not an oxidation state: in a salt it's usually smaller, and in an alloy it also counts how the atoms share the space.", "Our own script averages the atoms' charges, and gives any maximum of the density on a bond between two like atoms of a non-metal or metalloid to those atoms.", "Electrons between the atoms, as in an electride, count as an atom's unless the density has a maximum there."], "values": {"mean_charges_e": {"Sr": 0.91, "Mg": -2.33, "Cu": -2.46}, "charges_of_unlike_sites_e": {"Sr1": 0.92, "Sr2": 0.95, "Sr3": 0.88}, "mean_basin_volumes_Å3": {"Sr": 32.3, "Mg": 79.5, "Cu": 58.2}}, "structure": {"cell": {"a": 10.097, "b": 14.653, "c": 6.327, "beta": 103.76}, "sites": [["Sr", "4g", 0, 0.2471, 0], ["Sr", "4i", 0.3787, 0, 0.2019], ["Sr", "8j", 0.1948, 0.1323, 0.5879], ["Mg", "2a", 0, 0, 0], ["Cu", "4h", 0, 0.3142, 0.5]], "relaxed_in": "r²SCAN", "starting_structure": "a calculated one from the Alexandria database"}, "ground_state": {"method": "r²SCAN", "program": "our DFT code", "energy_above_hull_meV_per_atom": 107, "magnetic_order": "none"}, "run_times": {"this_property": ["Our DFT code, r²SCAN single point with Bader charges (11 atoms, 200 k-points): 13 s on 16 vCPUs (AMD EPYC)."]}}